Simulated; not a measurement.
{"formula": "AuIrS2", "space_group": "R-3m", "property": "refractive index and optical absorption", "method": {"name": "r²SCAN by independent particles, moved to HSE06's gap, without excitons, local fields, phonons or spin–orbit coupling", "program": "dft", "known_error": "In our tests on 54 crystals with direct gaps over 1.2 eV, it missed the refractive index measured below the gap by 3% on average, while Abbe numbers were about a quarter too high, and absorption near the edge was often only half the measured."}, "notes": ["The onsets share the error of HSE06's gap. In our tests on nine compounds of Pd, Pt or Ir without moments, none an oxide, fluoride or chloride, HSE06 missed the measured gap by 0.3 eV on average, either way.", "Coordinates of k are in the reciprocal axes of the conventional cell.", "The remaining notes are on the crystal's structure and ground state.", "The gap in r²SCAN is typically 20 to 30% too narrow, by our tests."], "values": {"refractive_index_at_long_wavelengths": 3.1, "electronic_permittivity": 9.64, "refractive_index_at_589_nm": 3.47, "refractive_index_at_589_nm_by_polarisation": {"across c": 3.39, "along c": 3.64}, "birefringence_at_long_wavelengths": 0.127, "birefringence_at_589_nm": 0.256, "abbe_number": null, "onset_of_direct_absorption_at_1_per_μm_eV": 2.5, "onset_above_band_gap_eV": 0.42, "onset_of_direct_absorption_at_10_per_μm_eV": 2.67, "direct_absorption_at_589_nm_per_μm": 0, "efficiency_of_an_ideal_solar_cell_0.5_μm_thick_by_direct_absorption_percent": 9.9}, "structure": {"cell": {"a": 3.581, "c": 20.761}, "sites": [["Au", "3a", 0, 0, 0], ["Ir", "3b", 0, 0, 0.5], ["S", "6c", 0, 0, 0.1109]], "relaxed_in": "r²SCAN", "starting_structure": "a guess, made by putting other elements into a known structure and scaling its cell"}, "ground_state": {"method": "r²SCAN", "program": "dft", "energy_above_hull_meV_per_atom": 0, "magnetic_order": "none"}, "notes_on_the_results": {"notes": ["Every transition is moved up by 0.85 eV, which makes the least direct gap 2.50 eV, as in HSE06. The band gap in HSE06 is 2.08 eV, and without phonons nothing is absorbed between the two.", "The transition across r²SCAN's least direct gap, at a point near k = (0, 0.26, 1), is allowed: its Kane energy 2|p|²/m is 1.43 eV, as a mean over polarisations (0.45 across c and 3.4 along c).", "The polarisations' onsets lie close together: their spread, from where one reaches 1 per μm to where all do, is 0.02 eV.", "Up to 10 eV, the mean ε₂, smoothed by 0.1 eV, has peaks of 14 at 4.1 eV, 14 at 5.5 eV and 7.6 at 7.8 eV.", "The mean index rises by 0.6201 from 656 to 486 nm, for an Abbe number of 4.0, which doesn't count, since the crystal absorbs at or near those wavelengths.", "Sunlight (AM1.5G) offers 12.8 mA/cm² above the band gap of 2.08 eV, of which a film 500 nm thick on a mirror, with no reflection at its front, absorbs 6.1 by direct transitions. With only the radiative loss of a perfect absorber with that gap, a film's efficiency would be 9.9%. With so indirect a gap a real film also absorbs with a phonon's help, as silicon does, and could be far more efficient.", "The remaining notes are on the crystal's structure and ground state.", "The crystal's relaxation began in space group P2_1/m with 8 atoms in the primitive cell, and ended within 0.03 Å of the higher symmetry of space group R-3m."]}, "run_times": {"this_property": ["HSE06 single point with band energies (4 atoms, 256 k-points, bands at 6 k-points): 13 s on 16 vCPUs (AMD EPYC).", "r²SCAN single point with independent-particle optics (4 atoms, 256 k-points, 45 bands, k·p interpolation between the k-points): 17 s on 4 vCPUs (AMD EPYC).", "r²SCAN single point with independent-particle optics (4 atoms, 256 k-points, 1 k-point for the optics, 13 empty bands): 6 s on 4 vCPUs (AMD EPYC).", "Together these used 5.0 vCPU-minutes."]}}